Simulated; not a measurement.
{"formula": "Rb3La2NpS6", "space_group": "C2/m", "property": "effective masses", "method": {"name": "r²SCAN+rVV10 without spin–orbit coupling or phonons, as the bare bands' conductivity masses, averaged over each edge's carriers at 300 K", "program": "The DFT code and BoltzTraP2 26.3.1"}, "notes": ["A carrier's mass is the harmonic mean over directions.", "The distance to the next band is the least at one k-point, among the states within 0.1 eV of the edge.", "The masses are averaged over magnetic domains.", "The moments are held in their order, which a real crystal may have lost at 300 K. Another order, even of nearly the same energy, can halve or double a heavy mass.", "Values are capped at 50 mₑ. A heavier mass is only rough, and the interpolation's noise can make it far too light.", "In reality an actinide's 5f bands are much changed by spin–orbit coupling and by correlation, which are left out, so the figures for any edge that is made of them are only a rough guide.", "The remaining notes are on the crystal's structure and ground state.", "A partly filled 5f shell has several states in r²SCAN, and a calculation can end in one that is up to 0.1 eV per atom above the lowest, with another gap and another ranking of the magnetic orders.", "The ground state's moments on neptunium are the spins alone, without the orbital moments that spin–orbit coupling brings. The real moments on neptunium, and their order, may be quite different, or they may vanish.", "r²SCAN puts the filled 5f levels of neptunium too high and the empty ones too low, so the real gap may be much wider than r²SCAN's.", "With spin–orbit coupling a gap in r²SCAN+rVV10 is usually too narrow, so it needn't be nearer the real one than the gap without.", "r²SCAN+rVV10 can choose the wrong magnetic order, or give one to a crystal that really has none."], "caution": "Some of these results are doubtful; see the notes after them.", "structure": {"cell": {"a": 7.369, "b": 12.766, "c": 7.992, "beta": 107.87}, "sites": [["Rb", "2a", 0, 0, 0], ["Rb", "4g", 0, 0.3322, 0], ["La", "4h", 0, 0.1661, 0.5], ["Np", "2d", 0, 0.5, 0.5], ["S", "4i", 0.2396, 0, 0.7004], ["S", "8j", 0.2305, 0.3365, 0.6997]], "relaxed_in": "r²SCAN+rVV10", "starting_structure": "a calculated one from the Alexandria database"}, "values": {"electron_mass_mₑ": 0.65, "electron_masses_by_direction_mₑ": {"along b": 0.6, "at 6° from a": 0.64, "at 6° from the normal to the ab plane": 0.71}, "electron_density_of_states_mass_mₑ": 1.4, "effective_density_of_conduction_states_at_300_K_per_cm3": 4.3e+19, "distance_to_the_next_conduction_band_of_its_spin_eV": 0.23, "hole_mass_mₑ": 29, "hole_masses_by_direction_mₑ": {"along a": 18, "along b": 23, "normal to the ab plane": "over 50"}, "hole_density_of_states_mass_mₑ": 13, "effective_density_of_valence_states_at_300_K_per_cm3": 1.2e+21, "distance_to_the_next_valence_band_of_its_spin_eV": 0.0}, "ground_state": {"method": "r²SCAN+rVV10", "program": "dft", "energy_above_hull_meV_per_atom": 0, "magnetic_order": "antiferromagnetic", "kind_of_order_is_decided_in_this_method": false}, "notes_on_the_results": {"notes": ["Holes: 17.5 mₑ along a, 22.9 along b and 490 normal to the ab plane, with a harmonic mean of 29.1. Their density-of-states mass, with all bands and valleys, is 13.4 mₑ. At the edge's own wavevector, the next band of its spin lies 0.03 eV lower. Among the states within 0.1 eV of the edge, that vertical distance falls to zero.", "The magnetic cell is twice as large as the crystal's primitive cell. That folds the bands, so the next band can be the same one, brought from another wavevector.", "The interpolation failed our checks on a uniform k-mesh of 84 points, so these masses are from one of 224, with any finer points near the band edges.", "The remaining notes are on the crystal's structure and ground state.", "The magnetic order is undecided, since the orders that were compared may have ended in different structures or states."], "on_the_method": {"known_error": "We have no test on magnets or on bands as narrow as its holes', whose masses depend strongly on the functional, and whose real carriers often hop as small polarons."}}, "run_times": {"this_property": ["r²SCAN+rVV10 single point with band energies, 15 runs (24 atoms, 72 k-points, spin-polarised): from 13 min (bands at 320 k-points) to 60 min (bands at 270 k-points) on 16 vCPUs, summing to 7.3 h.", "BoltzTraP2, band interpolation and Boltzmann transport (24 atoms, 18 bands, 598 irreducible k-points): 39 s on 4 vCPUs (AMD EPYC).", "BoltzTraP2, band interpolation and Boltzmann transport (24 atoms, 18 bands, 2,185 irreducible k-points): 2.9 min on 32 vCPUs (Intel Xeon).", "Together these used 119 vCPU-hours."]}}